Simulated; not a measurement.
{"formula": "Ca6InGa", "space_group": "I4/mmm", "property": "Bader charges", "method": {"name": "r²SCAN, with Bader's analysis of the density", "program": "our DFT code", "known_error": "In our tests on over 100 crystals, our DFT code's and VASP's mean charges of an element differed by 0.01 e in the median, and by about 0.3 e at most, in perchlorates, where our DFT code's match a calculation with all the electrons."}, "notes": ["Sites are numbered by element in the order of the structure's list, and are given only where an element's atoms differ by 0.05 e or more.", "A Bader charge is not an oxidation state: in a salt it's usually smaller, and in an alloy it also counts how the atoms share the space.", "Our own script averages the atoms' charges, and gives any maximum of the density on a bond between two like atoms of a non-metal or metalloid to those atoms.", "Electrons between the atoms, as in an electride, count as an atom's unless the density has a maximum there."], "structure": {"cell": {"a": 5.381, "c": 19.118}, "sites": [["Ca", "4e", 0, 0, 0.2495], ["Ca", "8g", 0, 0.5, 0.0947], ["In", "2a", 0, 0, 0], ["Ga", "2b", 0, 0, 0.5]], "relaxed_in": "r²SCAN", "starting_structure": "a calculated one from the Alexandria database"}, "values": {"mean_charges_e": {"Ca": 0.71, "In": -2.2, "Ga": -2.04}, "charges_of_unlike_sites_e": {"Ca1": -0.25, "Ca2": 1.18}, "mean_basin_volumes_Å3": {"Ca": 28.9, "In": 54.4, "Ga": 49.1}}, "ground_state": {"method": "r²SCAN", "program": "our DFT code", "energy_above_hull_meV_per_atom": 84, "magnetic_order": "none"}, "run_times": {"this_property": ["Our DFT code, r²SCAN single point with Bader charges (8 atoms, 392 k-points): 13 s on 4 vCPUs (AMD EPYC)."]}}